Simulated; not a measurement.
{"formula": "NiPt", "space_group": "P4/mmm", "property": "Bader charges", "method": {"name": "r²SCAN, with Bader's analysis of the density", "program": "our DFT code", "known_error": "In our tests on over 100 crystals, our DFT code's and VASP's mean charges of an element differed by 0.01 e in the median, and by about 0.3 e at most, in perchlorates, where our DFT code's match a calculation with all the electrons."}, "notes": ["A Bader charge is not an oxidation state: in a salt it's usually smaller, and in an alloy it also counts how the atoms share the space.", "Our own script averages the atoms' charges, and gives any maximum of the density on a bond between two like atoms of a non-metal or metalloid to those atoms.", "Electrons between the atoms, as in an electride, count as an atom's unless the density has a maximum there.", "The values leave out spin–orbit coupling.", "The remaining notes are on the crystal's structure and ground state.", "r²SCAN can give a metal moments that are too large, or that the real one lacks, and can choose the wrong order."], "caution": "The crystal's structure or ground state is in some doubt; see the notes after the results.", "structure": {"cell": {"a": 2.71, "c": 3.572}, "sites": [["Ni", "1a", 0, 0, 0], ["Pt", "1d", 0.5, 0.5, 0.5]], "relaxed_in": "r²SCAN", "starting_structure": "a calculated one from the Alexandria database"}, "values": {"mean_charges_e": {"Ni": 0.43, "Pt": -0.43}, "mean_basin_volumes_Å3": {"Ni": 9.9, "Pt": 16.4}}, "ground_state": {"method": "r²SCAN", "program": "our DFT code", "energy_above_hull_meV_per_atom": 0, "magnetic_order": "ferromagnetic", "kind_of_order_is_decided_in_this_method": false}, "notes_on_the_results": {"notes": ["The remaining notes are on the crystal's structure and ground state.", "The crystal's relaxation began in space group Pm-3m with 2 atoms in the primitive cell, and didn't keep that symmetry.", "Learned potentials relaxed some other structures of this formula and put them higher, and DFT didn't calculate them, so one may still be lower.", "The magnetic order is undecided, since an order that lay near or below parallel spins in rougher runs has no final run on this structure."]}, "run_times": {"this_property": ["Our DFT code, r²SCAN single point with Bader charges (4 atoms, 3,888 k-points, spin-polarised): 2.4 min on 4 vCPUs (Intel Xeon)."]}}